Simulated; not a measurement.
{"series": "H that leaves one passivated site, to end in a nearby bond (at H107, a dangling bond on Ge, backed by two Si and one Ge) in a stack of SiO₂ on relaxed Si₀.₂₅Ge₀.₇₅(001), by the charge", "what_changes": "the charge", "about": "These values are gathered from the members' own records, and the series may have further members that aren't given here. A pair of members is compared in the methods that have both. The methods disagree on it if two put it in opposite orders, each by more than any stated margin, and it's otherwise too close to tell if one is within that margin. Signs are counted likewise. A percentage is null where the mean size is within the margin. Agreement between methods doesn't show that they're right.", "quantities": [{"quantity": "the reverse barrier, in eV", "methods_and_checks": [{"for": ["no added charge"], "about": "Plane-wave PAW DFT, with waves that fade out about a cutoff of 510 eV and end at 561, the one k-point (¼, ¼, ¼) and 0.01 eV of Gaussian smearing. A learned potential proposed each route, and r²SCAN and HSE06 each relaxed its ends and its elastic band, unless a member's note says otherwise. The other hybrids are single points on HSE06's path, and the other functionals on r²SCAN's. Each member has its own lowest route, so the partner atoms can differ, as well as what the series changes. A route has a start and an end. Each is this route's own local minimum, with the reactants or the products side by side, and their lowest form can lie well under it. Against 10 measured activation energies of H₂'s reaction with dangling bonds and of the H's loss, with zero-point terms, HSE06 was 0.35 eV off on average (16% of their size). That missed our marks, but beat predicting no change between like cases. The others' mean misses were: HISS 0.36 eV (17%), r²SCAN 0.39 eV (18%). At the Si and Ge of a channel, its barriers counted from H₂ in the gas were on average 0.33 eV too low (21%), and its energies to free an H atom 0.48 eV too high (18%). Some of the measured barriers count from H₂ dissolved in the oxide, which could move that first error by 0.1 eV (6%) either way. Those are all in Si, SiGe, SiC or SiO₂, and no other material's, passivant's or step's energy was checked. On SiO₂ on relaxed Si₀.₂₅Ge₀.₇₅(001): The alloy's order has two planes of pure Ge and two of half Ge in turn, which a trend with depth will follow."}, {"for": ["+1"], "about": "Plane-wave PAW DFT, with waves that fade out about a cutoff of 510 eV and end at 561, the one k-point (¼, ¼, ¼) and 0.01 eV of Gaussian smearing. A learned potential proposed each route, and r²SCAN and HSE06 each relaxed its ends and its elastic band, unless a member's note says otherwise. The other hybrids are single points on HSE06's path, and the other functionals on r²SCAN's. Each member has its own lowest route, so the partner atoms can differ, as well as what the series changes. A route has a start and an end. Each is this route's own local minimum, with the reactants or the products side by side, and their lowest form can lie well under it. Against 10 measured activation energies of H₂'s reaction with dangling bonds and of the H's loss, with zero-point terms, HSE06 was 0.35 eV off on average (16% of their size). That missed our marks, but beat predicting no change between like cases. The others' mean misses were: HISS 0.36 eV (17%), r²SCAN 0.39 eV (18%). At the Si and Ge of a channel, its barriers counted from H₂ in the gas were on average 0.33 eV too low (21%), and its energies to free an H atom 0.48 eV too high (18%). Some of the measured barriers count from H₂ dissolved in the oxide, which could move that first error by 0.1 eV (6%) either way. Those are all in Si, SiGe, SiC or SiO₂, and no other material's, passivant's or step's energy was checked. For SiO₂ on relaxed Si₀.₂₅Ge₀.₇₅(001), the HSE06 barrier for electrons from Si₀.₂₅Ge₀.₇₅ into amorphous SiO₂, as a mean over its interfaces, is 0.81 eV (26%) under one laboratory's measurement. On SiO₂ on relaxed Si₀.₂₅Ge₀.₇₅(001): The alloy's order has two planes of pure Ge and two of half Ge in turn, which a trend with depth will follow."}], "members": [{"member": "no added charge", "note": "It breaks Si92–Si99 and Ge100–H213. It forms Si92–H213 and Si99–H213. In HSE06 the path passes a well of at least 0.26 eV, so it is more than one step, and only one of its tops was climbed. In r²SCAN the path passes a well of at least 0.25 eV, so it is more than one step, and only one of its tops was climbed.", "HSE06": 0.64, "HISS": 0.77, "r²SCAN": 0.62, "RPBE": 0.46}, {"member": "+1", "note": "It breaks Si92–Si99 and Ge100–H213. It forms Si92–H213 and Si99–H213.", "HSE06": 0.55, "HISS": 0.71, "r²SCAN": 0.53}], "agreement": {"margin": 0.05, "all methods": {"on_each_member's_sign": {"agree": 2, "disagree": 0}, "on_each_pair's_order": {"agree": 1, "disagree": 0}}, "HISS against HSE06": {"on_each_member's_sign": {"agree": 2, "disagree": 0}, "on_each_pair's_order": {"agree": 1, "disagree": 0}, "mean_difference": 0.145, "mean_absolute_difference_as_percent_of_the_mean_size": 24.4, "mean_absolute_difference_in_changes_between_members_as_percent_of_their_mean_size": 33.3}, "r²SCAN against HSE06": {"on_each_member's_sign": {"agree": 2, "disagree": 0}, "on_each_pair's_order": {"agree": 1, "disagree": 0}, "mean_difference": -0.02, "mean_absolute_difference_as_percent_of_the_mean_size": 3.4, "mean_absolute_difference_in_changes_between_members_as_percent_of_their_mean_size": 0.0}}}, {"quantity": "the top's height over the separated reactants, with the site neutral, any molecule in the gas and any carrier at the band edge of Si₀.₂₅Ge₀.₇₅, in eV", "methods_and_checks": [{"for": ["no added charge"], "about": "Plane-wave PAW DFT, with waves that fade out about a cutoff of 510 eV and end at 561, the one k-point (¼, ¼, ¼) and 0.01 eV of Gaussian smearing. A learned potential proposed each route, and r²SCAN and HSE06 each relaxed its ends and its elastic band, unless a member's note says otherwise. The other hybrids are single points on HSE06's path, and the other functionals on r²SCAN's. Each member has its own lowest route, so the partner atoms can differ, as well as what the series changes. A route has a start and an end. Each is this route's own local minimum, with the reactants or the products side by side, and their lowest form can lie well under it. Against 10 measured activation energies of H₂'s reaction with dangling bonds and of the H's loss, with zero-point terms, HSE06 was 0.35 eV off on average (16% of their size). That missed our marks, but beat predicting no change between like cases. The others' mean misses were: HISS 0.36 eV (17%), r²SCAN 0.39 eV (18%). At the Si and Ge of a channel, its barriers counted from H₂ in the gas were on average 0.33 eV too low (21%), and its energies to free an H atom 0.48 eV too high (18%). Some of the measured barriers count from H₂ dissolved in the oxide, which could move that first error by 0.1 eV (6%) either way. Those are all in Si, SiGe, SiC or SiO₂, and no other material's, passivant's or step's energy was checked. On SiO₂ on relaxed Si₀.₂₅Ge₀.₇₅(001): The alloy's order has two planes of pure Ge and two of half Ge in turn, which a trend with depth will follow."}, {"for": ["+1"], "about": "Plane-wave PAW DFT, with waves that fade out about a cutoff of 510 eV and end at 561, the one k-point (¼, ¼, ¼) and 0.01 eV of Gaussian smearing. A learned potential proposed each route, and r²SCAN and HSE06 each relaxed its ends and its elastic band, unless a member's note says otherwise. The other hybrids are single points on HSE06's path, and the other functionals on r²SCAN's. Each member has its own lowest route, so the partner atoms can differ, as well as what the series changes. A route has a start and an end. Each is this route's own local minimum, with the reactants or the products side by side, and their lowest form can lie well under it. Against 10 measured activation energies of H₂'s reaction with dangling bonds and of the H's loss, with zero-point terms, HSE06 was 0.35 eV off on average (16% of their size). That missed our marks, but beat predicting no change between like cases. The others' mean misses were: HISS 0.36 eV (17%), r²SCAN 0.39 eV (18%). At the Si and Ge of a channel, its barriers counted from H₂ in the gas were on average 0.33 eV too low (21%), and its energies to free an H atom 0.48 eV too high (18%). Some of the measured barriers count from H₂ dissolved in the oxide, which could move that first error by 0.1 eV (6%) either way. Those are all in Si, SiGe, SiC or SiO₂, and no other material's, passivant's or step's energy was checked. For SiO₂ on relaxed Si₀.₂₅Ge₀.₇₅(001), the HSE06 barrier for electrons from Si₀.₂₅Ge₀.₇₅ into amorphous SiO₂, as a mean over its interfaces, is 0.81 eV (26%) under one laboratory's measurement. On SiO₂ on relaxed Si₀.₂₅Ge₀.₇₅(001): The alloy's order has two planes of pure Ge and two of half Ge in turn, which a trend with depth will follow."}], "members": [{"member": "no added charge", "note": "It breaks Si92–Si99 and Ge100–H213. It forms Si92–H213 and Si99–H213. In HSE06 the path passes a well of at least 0.26 eV, so it is more than one step, and only one of its tops was climbed. In r²SCAN the path passes a well of at least 0.25 eV, so it is more than one step, and only one of its tops was climbed.", "HSE06": 2.22, "HISS": 2.49, "r²SCAN": 2.15, "RPBE": 1.9}, {"member": "+1", "note": "It breaks Si92–Si99 and Ge100–H213. It forms Si92–H213 and Si99–H213.", "HSE06": 2.25, "HISS": 2.33, "r²SCAN": 2.36}], "agreement": {"margin": 0.05, "all methods": {"on_each_member's_sign": {"agree": 2, "disagree": 0}, "on_each_pair's_order": {"agree": 0, "disagree": 1}}, "HISS against HSE06": {"on_each_member's_sign": {"agree": 2, "disagree": 0}, "on_each_pair's_order": {"agree": 0, "disagree": 0, "too_close_to_tell": 1}, "mean_difference": 0.175, "mean_absolute_difference_as_percent_of_the_mean_size": 7.8, "mean_absolute_difference_in_changes_between_members_as_percent_of_their_mean_size": null}, "r²SCAN against HSE06": {"on_each_member's_sign": {"agree": 2, "disagree": 0}, "on_each_pair's_order": {"agree": 0, "disagree": 0, "too_close_to_tell": 1}, "mean_difference": 0.02, "mean_absolute_difference_as_percent_of_the_mean_size": 4.0, "mean_absolute_difference_in_changes_between_members_as_percent_of_their_mean_size": null}}}]}